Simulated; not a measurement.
{"formula": "CsSbO3", "space_group": "R-3", "property": "effective masses", "method": {"name": "r²SCAN without spin–orbit coupling or phonons, as the bare bands' conductivity masses, averaged over each edge's carriers at 300 K", "program": "The DFT code and BoltzTraP2 26.3.1", "known_error": "We have no test on bands as narrow as its holes', whose masses depend strongly on the functional, and whose real carriers often hop as small polarons, while in our tests the electrons' masses of 12 semiconductors were 8% off HSE06's."}, "notes": ["A carrier's mass is the harmonic mean over directions.", "The distance to the next band is the least at one k-point, among the states within 0.1 eV of the edge.", "Coordinates of k are in the reciprocal axes of the conventional cell.", "The remaining notes are on the crystal's structure and ground state.", "The gap in r²SCAN is typically 20 to 30% too narrow, by our tests."], "structure": {"cell": {"a": 5.437, "c": 23.466}, "sites": [["Cs", "6c", 0, 0, 0.1211], ["Sb", "6c", 0, 0, 0.3335], ["O", "18f", 0.0006, 0.4045, 0.9513]], "relaxed_in": "r²SCAN", "starting_structure": "a calculated one from the Open Quantum Materials Database"}, "values": {"electron_mass_mₑ": 0.45, "electron_masses_by_direction_mₑ": {"in the ab plane": 0.39, "along c": 0.68}, "electron_density_of_states_mass_mₑ": 0.46, "effective_density_of_conduction_states_at_300_K_per_cm3": 7.8e+18, "conduction_bottom_at": "Γ", "distance_to_the_next_conduction_band_eV": 2.5, "hole_mass_mₑ": 8.1, "hole_masses_by_direction_mₑ": {"in the ab plane": 6.0, "along c": 26}, "hole_density_of_states_mass_mₑ": 18, "effective_density_of_valence_states_at_300_K_per_cm3": 1.9e+21, "valence_top_at": "near k = (0.61, −0.25, 0.81)", "distance_to_the_next_valence_band_eV": 0.0}, "ground_state": {"method": "r²SCAN", "program": "dft", "energy_above_hull_meV_per_atom": 0, "magnetic_order": "none"}, "run_times": {"this_property": ["r²SCAN single point with band energies, 3 runs (10 atoms, 49 k-points): from 8 s (bands at 1 k-point) to 10 s (bands at 46 k-points) on 4 vCPUs (Intel Xeon), summing to 27 s.", "r²SCAN single point with band energies, 4 runs (10 atoms, 49 k-points): from 10 s to 14 s (both of those: bands at 320 k-points) on 16 vCPUs (Intel Xeon), summing to 49 s.", "BoltzTraP2, band interpolation and Boltzmann transport (10 atoms, 6 bands, 606 irreducible k-points): 24 s on 4 vCPUs (AMD EPYC).", "Together these used 16 vCPU-minutes."]}}